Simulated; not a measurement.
{"formula": "NaBiMnCl6", "space_group": "P-31c", "property": "magnetic ground state among collinear orders", "method": {"name": "r²SCAN+U+rVV10 (U = 1.7 eV on Mn)", "program": "dft", "known_error": "On oxides and halides with a U in our tests, it told rightly whether a magnet has a net moment or is an antiferromagnet in 158 of 184, missed measured ordered moments by 0.3 μB on average, and gave an order to 10 of 11 that really have none. Its competing phases and elements may have used any of our builds. Put on one zero, their energies agreed within 0.13 meV per atom in nine of ten, but about one magnetic run in fifty ended in another state."}, "notes": ["The moments are spins alone, and a site's is that within a sphere whose radius is about 0.4 of its atom's shortest bond.", "The values with spin–orbit coupling rest on a further run, with no atom moved and the spins started along c. All the others leave it out.", "In our tests on five chlorides and bromides, the gap in r²SCAN with a U was up to 1.5 eV too narrow.", "With spin–orbit coupling a gap in r²SCAN+U+rVV10 is usually too narrow, so it needn't be nearer the real one than the gap without."], "caution": "Some of these results are doubtful; see the notes after them.", "values": {"magnetic_order": "antiferromagnetic", "kind_of_order_is_decided_in_this_method": false, "net_moment_μB_per_formula_unit": 0.0, "site_moments_μB": {"Mn": [4.5, -4.5]}, "with_spin_orbit": {"sizes_of_spin_moments_μB": {"Mn": 4.5}}, "without_it_on_the_same_k_points": {"sizes_of_spin_moments_μB": {"Mn": 4.5}}, "list_of_orders": [{"order": "the ground state's order (spins opposed in none of the Mn–Mn pairs at 6.71 Å and all at 7.14 Å)", "energy_meV_per_magnetic_atom": -0.3}, {"order": "spins opposed in 2/3 of the Mn–Mn pairs at 6.71 Å and 2/3 at 7.14 Å", "energy_meV_per_magnetic_atom": -0.2}, {"order": "spins opposed in 2/3 of the Mn–Mn pairs at 6.71 Å and half at 7.14 Å", "energy_meV_per_magnetic_atom": -0.2}, {"order": "spins opposed in none of the Mn–Mn pairs at 6.71 Å and half at 7.14 Å", "energy_meV_per_magnetic_atom": -0.2}, {"order": "parallel spins", "energy_meV_per_magnetic_atom": 0}]}, "structure": {"cell": {"a": 6.705, "c": 12.001}, "sites": [["Na", "2b", 0, 0, 0], ["Bi", "2c", "1/3", "2/3", 0.25], ["Mn", "2d", "2/3", "1/3", 0.25], ["Cl", "12i", 0.0203, 0.3602, 0.6277]], "relaxed_in": "r²SCAN+U+rVV10 (U = 1.7 eV on Mn)", "starting_structure": "a calculated one from the Alexandria database"}, "ground_state": {"method": "r²SCAN+U+rVV10", "program": "dft", "energy_above_hull_meV_per_atom": 0}, "notes_on_the_results": {"notes": ["By their coarse meshes of k-points, the list's energies can be several meV off.", "The lowest orders that were compared lie within 1 meV per magnetic atom of each other, so in this method the crystal would order only below about 10 K, if at all, unless other pairs of spins couple more strongly.", "The magnetic order is undecided, since the lowest states are too close to rank with confidence. One of them has a net moment of 5.0 μB per formula unit, and the values are for another. Spins are parallel out to 6.71 Å, and opposed in all of the Mn–Mn pairs at 7.14 Å and in all at 9.80 Å. The spins form alternating (001) layers, 6.0 Å apart. With its spins parallel, the net moment is 5.00 μB per formula unit, which counts the spin outside the spheres too.", "This is the lowest state found from six collinear starts. The list's distances and energies, per Mn, are from rougher runs with fewer k-points, on the structure relaxed from parallel spins. With the full k-points, and relaxed only where that promised a gain, this state lies 0.3 meV per Mn below parallel spins. Relaxing this order promised next to no gain, so its structure is the one to which the parallel start relaxed. The gap depends on the order: in r²SCAN+U+rVV10 and on the same k-points, another state, with a net moment of 5.0 μB per formula unit, has a gap that is 0.06 eV narrower. The list leaves out further states, from −0.1 up."]}}